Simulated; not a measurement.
{"formula": "Cs4AgAuSb2", "space_group": "C2/m", "property": "spin–orbit splittings at the band edges", "method": {"name": "r²SCAN with spin–orbit coupling", "program": "dft", "known_error": "In our tests on 11 semiconductors with no atom heavier than tellurium, r²SCAN's split-off energies were typically 5% under the measured ones (in Carrier and Wei, arXiv:cond-mat/0403409), while its gaps are usually too narrow, and its spin splittings have had only one test against measurement (Sakano et al., arXiv:1205.3005)."}, "notes": ["The bands, and so the gap, were made self-consistent with spin–orbit coupling, with no atom moved.", "The crystal has an inversion, which with time reversal keeps every level twofold, so no band's spins are split.", "Coordinates of k are in the reciprocal axes of the conventional cell.", "The remaining notes are on the crystal's structure and ground state.", "The gap in r²SCAN+rVV10 is typically 20 to 30% too narrow, by our tests."], "values": {"r²SCAN_gap_without_the_coupling_eV": 1.32, "r²SCAN_gap_with_the_coupling_eV": 1.28, "valence_top_at": "Γ", "conduction_bottom_at": "zone-boundary point k = (0.5, 0.5, 0)", "valence_spin_splitting_meV": 0, "valence_spin_splitting_coefficient_α_eV_Å": 0, "conduction_spin_splitting_meV": 0, "conduction_spin_splitting_coefficient_α_eV_Å": 0}, "structure": {"cell": {"a": 8.208, "b": 11.53, "c": 6.857, "beta": 89.72}, "sites": [["Cs", "8j", 0.1644, 0.3318, 0.2533], ["Ag", "2a", 0, 0, 0], ["Au", "2c", 0, 0, 0.5], ["Sb", "4i", 0.2493, 0, 0.2505]], "relaxed_in": "r²SCAN+rVV10", "starting_structure": "a calculated one from the Open Quantum Materials Database"}, "ground_state": {"method": "r²SCAN+rVV10", "program": "dft", "energy_above_hull_meV_per_atom": 1, "magnetic_order": "none"}, "notes_on_the_results": {"notes": ["Without the coupling, neither edge is a threefold level that lies clear of the other bands, so no split-off energy is given."]}, "run_times": {"this_property": ["r²SCAN single point, 2 runs (8 atoms): 19 s (36 k-points) and 41 s (144 k-points) on 4 vCPUs (Intel Xeon).", "r²SCAN single point with band energies, 2 runs (8 atoms, 36 k-points): 29 s (bands at 28 k-points) and 51 s (bands at 77 k-points) on 4 vCPUs (Intel Xeon).", "r²SCAN+SOC single point with band energies (8 atoms, 36 k-points, with a search for the band edges over many further k-points): 10 s on 16 vCPUs (AMD EPYC).", "Together these used 12 vCPU-minutes."]}}